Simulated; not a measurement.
{"formula": "Rb2CuVS4", "space_group": "Fddd", "property": "band gap under pressure", "method": {"name": "r²SCAN+rVV10, from cells of slightly less and more volume with the shape and atoms relaxed, at 0 K", "program": "dft", "known_error": "In our tests of r²SCAN on nine mostly stiff crystals without moments, the gap's dE/d ln V was on average 1.0 eV from the measured one and its dE/dP 7 meV per GPa, though a soft crystal's error per GPa can be many times that."}, "notes": ["The remaining notes are on the crystal's structure and ground state.", "r²SCAN+rVV10 puts Cu's and Ag's filled d levels too high, so such a compound's gap is typically 0.6 to 1.1 eV too narrow, and can close."], "caution": "Some of these results are doubtful; see the notes after them.", "values": {"gap_slope_with_pressure_meV_per_GPa": 9.9, "gap_slope_with_log_volume_eV": -0.23, "least_direct_gap_slope_with_log_volume_eV": -0.32, "hydrostatic_bulk_modulus_GPa": 22.9}, "structure": {"origin_choice": 2, "cell": {"a": 5.405, "b": 13.221, "c": 23.186}, "sites": [["Rb", "16g", 0.125, 0.125, 0.4462], ["Cu", "8a", 0.125, 0.125, 0.125], ["V", "8b", 0.125, 0.125, 0.625], ["S", "32h", 0.1073, 0.2801, 0.9286]], "relaxed_in": "r²SCAN+rVV10", "starting_structure": "a measured one from the Crystallography Open Database"}, "ground_state": {"method": "r²SCAN+rVV10", "program": "dft", "energy_above_hull_meV_per_atom": 0, "band_gap_eV": 1.45, "magnetic_order": "none"}, "notes_on_the_results": {"notes": ["With 2% less and more volume (steps of 0.02 in ln V), and the shape and atoms relaxed, the pressure changes by +0.48 and −0.43 GPa, which is a bulk modulus of 22.9 GPa. Each 1% of volume changes a by 0.11%, b by 0.45% and c by 0.45%.", "The r²SCAN+rVV10 gap changes by +4 meV when squeezed and by −5 meV when stretched, so dE/d ln V is −0.23 eV and dE/dP is 9.9 meV per GPa.", "The least direct gap changes by +6 meV when squeezed and by −7 meV when stretched, so its dE/d ln V is −0.32 eV and its dE/dP is 14.1 meV per GPa.", "A slope of under 1 eV in the volume is within the method's error, so even its sign is unsure."]}, "run_times": {"this_property": ["r²SCAN+rVV10 relaxation in a fixed cell, 6 runs (16 atoms, 160 k-points): from 15 s (1 step) to 29 s (3 steps) on 16 vCPUs (AMD EPYC), summing to 2.4 min.", "r²SCAN+rVV10 single point with band energies, 3 runs (16 atoms, 20 k-points, bands at 25 k-points): 8 to 10 s each on 16 vCPUs (AMD EPYC), summing to 27 s.", "Together these used 45 vCPU-minutes."]}}